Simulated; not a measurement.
{"series": "Responses to fields and strains: Fluorite oxides with 2 Sc on cation sites and 1 anion vacancy, in a cell of 32 formula units, as a (111) film at +1% strain", "what_changes": "the host", "about": "These values are gathered from the members' own records, and the series may have further members that aren't given here. A pair of members is compared in the methods that have both. The methods disagree on it if two put it in opposite orders, each by more than any stated margin, and it's otherwise too close to tell if one is within that margin. Signs are counted likewise. A percentage is null where the mean size is within the margin. Agreement between methods doesn't show that they're right.", "quantities": [{"quantity": "the polar phase's static permittivity normal to the film", "methods_and_checks": ["DFT, for one domain at 0 K, from structures that the learned potential PET-MAD proposed. Each functional has its own relaxations. Against measurements, the static permittivity of stress-free cells in r²SCAN+rVV10 had errors of −31 to +145% (8 values) in HfO2 and its alloys and −11 to +27% (6 values) in ZrO2 and its alloys."], "members": [{"member": "Hf0.5Zr0.5O2", "r²SCAN+rVV10": 22.8, "r²SCAN": 23.5, "PBEsol": 24.2, "LDA": 22.9}, {"member": "HfO2", "r²SCAN+rVV10": 20.9, "r²SCAN": 21.5, "PBEsol": 22.2, "LDA": 21.1}, {"member": "ZrO2", "r²SCAN+rVV10": 25.3, "r²SCAN": 26.1, "PBEsol": 26.7, "LDA": 25.2}], "agreement": {"margin": 0.3, "all methods": {"on_each_member's_sign": {"agree": 3, "disagree": 0}, "on_each_pair's_order": {"agree": 3, "disagree": 0}}, "r²SCAN against r²SCAN+rVV10": {"on_each_member's_sign": {"agree": 3, "disagree": 0}, "on_each_pair's_order": {"agree": 3, "disagree": 0}, "mean_difference": 0.7, "mean_absolute_difference_as_percent_of_the_mean_size": 3.0, "mean_absolute_difference_in_changes_between_members_as_percent_of_their_mean_size": 4.5}, "PBEsol against r²SCAN+rVV10": {"on_each_member's_sign": {"agree": 3, "disagree": 0}, "on_each_pair's_order": {"agree": 3, "disagree": 0}, "mean_difference": 1.37, "mean_absolute_difference_as_percent_of_the_mean_size": 5.9, "mean_absolute_difference_in_changes_between_members_as_percent_of_their_mean_size": 2.3}, "LDA against r²SCAN+rVV10": {"on_each_member's_sign": {"agree": 3, "disagree": 0}, "on_each_pair's_order": {"agree": 3, "disagree": 0}, "mean_difference": 0.0667, "mean_absolute_difference_as_percent_of_the_mean_size": 0.6, "mean_absolute_difference_in_changes_between_members_as_percent_of_their_mean_size": 6.8}}}, {"quantity": "the polar phase's e33, in C/m²", "methods_and_checks": ["DFT, for one domain at 0 K, from structures that the learned potential PET-MAD proposed. Each functional has its own relaxations. Signs are for an axis along the polarisation, as counted from the fluorite structure. This quantity wasn't checked against measurements in HfO2 or ZrO2."], "members": [{"member": "Hf0.5Zr0.5O2", "r²SCAN+rVV10": -1.16, "r²SCAN": -1.08, "PBEsol": -1.11, "LDA": -1.22}, {"member": "HfO2", "r²SCAN+rVV10": -1.14, "r²SCAN": -1.09, "PBEsol": -1.09, "LDA": -1.16}, {"member": "ZrO2", "r²SCAN+rVV10": -1.26, "r²SCAN": -1.15, "PBEsol": -1.19, "LDA": -1.34}], "agreement": {"margin": 0.015, "all methods": {"on_each_member's_sign": {"agree": 3, "disagree": 0}, "on_each_pair's_order": {"agree": 2, "disagree": 0, "too_close_to_tell": 1}}, "r²SCAN against r²SCAN+rVV10": {"on_each_member's_sign": {"agree": 3, "disagree": 0}, "on_each_pair's_order": {"agree": 2, "disagree": 0, "too_close_to_tell": 1}, "mean_difference": 0.08, "mean_absolute_difference_as_percent_of_the_mean_size": 6.7, "mean_absolute_difference_in_changes_between_members_as_percent_of_their_mean_size": 50.0}, "PBEsol against r²SCAN+rVV10": {"on_each_member's_sign": {"agree": 3, "disagree": 0}, "on_each_pair's_order": {"agree": 3, "disagree": 0}, "mean_difference": 0.0567, "mean_absolute_difference_as_percent_of_the_mean_size": 4.8, "mean_absolute_difference_in_changes_between_members_as_percent_of_their_mean_size": 16.7}, "LDA against r²SCAN+rVV10": {"on_each_member's_sign": {"agree": 3, "disagree": 0}, "on_each_pair's_order": {"agree": 3, "disagree": 0}, "mean_difference": -0.0533, "mean_absolute_difference_as_percent_of_the_mean_size": 4.5, "mean_absolute_difference_in_changes_between_members_as_percent_of_their_mean_size": 50.0}}}, {"quantity": "the polar phase's d33 with its plane clamped, in pm/V", "methods_and_checks": ["DFT, for one domain at 0 K, from structures that the learned potential PET-MAD proposed. Each functional has its own relaxations. Signs are for an axis along the polarisation, as counted from the fluorite structure. This quantity wasn't checked against measurements in HfO2 or ZrO2."], "members": [{"member": "Hf0.5Zr0.5O2", "r²SCAN+rVV10": -0.88, "r²SCAN": -0.98, "PBEsol": -0.72, "LDA": -0.45}, {"member": "HfO2", "r²SCAN+rVV10": -0.81, "r²SCAN": -0.94, "PBEsol": -0.69, "LDA": -0.45}, {"member": "ZrO2", "r²SCAN+rVV10": -0.56, "r²SCAN": -0.6, "PBEsol": -0.35, "LDA": -0.01}], "agreement": {"margin": 0.05, "all methods": {"on_each_member's_sign": {"agree": 2, "disagree": 0, "too_close_to_tell": 1}, "on_each_pair's_order": {"agree": 2, "disagree": 0, "too_close_to_tell": 1}}, "r²SCAN against r²SCAN+rVV10": {"on_each_member's_sign": {"agree": 3, "disagree": 0}, "on_each_pair's_order": {"agree": 2, "disagree": 0, "too_close_to_tell": 1}, "mean_difference": -0.09, "mean_absolute_difference_as_percent_of_the_mean_size": 12.0, "mean_absolute_difference_in_changes_between_members_as_percent_of_their_mean_size": 28.1}, "PBEsol against r²SCAN+rVV10": {"on_each_member's_sign": {"agree": 3, "disagree": 0}, "on_each_pair's_order": {"agree": 2, "disagree": 0, "too_close_to_tell": 1}, "mean_difference": 0.163, "mean_absolute_difference_as_percent_of_the_mean_size": 21.8, "mean_absolute_difference_in_changes_between_members_as_percent_of_their_mean_size": 28.1}, "LDA against r²SCAN+rVV10": {"on_each_member's_sign": {"agree": 2, "disagree": 0, "too_close_to_tell": 1}, "on_each_pair's_order": {"agree": 2, "disagree": 0, "too_close_to_tell": 1}, "mean_difference": 0.447, "mean_absolute_difference_as_percent_of_the_mean_size": 59.6, "mean_absolute_difference_in_changes_between_members_as_percent_of_their_mean_size": 59.4}}}, {"quantity": "the tetragonal phase's static permittivity normal to the film, with its fourfold axis at about 55° to the film's normal", "methods_and_checks": ["DFT, for one domain at 0 K, from structures that the learned potential PET-MAD proposed. Each functional has its own relaxations. Against measurements, the static permittivity of stress-free cells in r²SCAN+rVV10 had errors of −31 to +145% (8 values) in HfO2 and its alloys and −11 to +27% (6 values) in ZrO2 and its alloys."], "members": [{"member": "Hf0.5Zr0.5O2", "note": "In r²SCAN+rVV10, r²SCAN and PBEsol the tetragonal cell has distorted with the cell's own period, and only 65 to 76% of the Hf and Zr that could have eight bonds keep them. That can halve its permittivity.", "r²SCAN+rVV10": 30.8, "r²SCAN": 31.7, "PBEsol": 32.8, "LDA": 31.9}, {"member": "HfO2", "note": "In every method the tetragonal cell has distorted with the cell's own period, and only 30 to 50% of the Hf and Zr that could have eight bonds keep them. That can halve its permittivity.", "r²SCAN+rVV10": 30.6, "r²SCAN": 32.0, "PBEsol": 33.6, "LDA": 28.8}, {"member": "ZrO2", "r²SCAN+rVV10": 35.0, "r²SCAN": 36.9, "PBEsol": 37.0, "LDA": 32.4}], "agreement": {"margin": 0.3, "all methods": {"on_each_member's_sign": {"agree": 3, "disagree": 0}, "on_each_pair's_order": {"agree": 2, "disagree": 1}}, "r²SCAN against r²SCAN+rVV10": {"on_each_member's_sign": {"agree": 3, "disagree": 0}, "on_each_pair's_order": {"agree": 2, "disagree": 0, "too_close_to_tell": 1}, "mean_difference": 1.4, "mean_absolute_difference_as_percent_of_the_mean_size": 4.4, "mean_absolute_difference_in_changes_between_members_as_percent_of_their_mean_size": 22.7}, "PBEsol against r²SCAN+rVV10": {"on_each_member's_sign": {"agree": 3, "disagree": 0}, "on_each_pair's_order": {"agree": 2, "disagree": 0, "too_close_to_tell": 1}, "mean_difference": 2.33, "mean_absolute_difference_as_percent_of_the_mean_size": 7.3, "mean_absolute_difference_in_changes_between_members_as_percent_of_their_mean_size": 22.7}, "LDA against r²SCAN+rVV10": {"on_each_member's_sign": {"agree": 3, "disagree": 0}, "on_each_pair's_order": {"agree": 2, "disagree": 0, "too_close_to_tell": 1}, "mean_difference": -1.1, "mean_absolute_difference_as_percent_of_the_mean_size": 5.7, "mean_absolute_difference_in_changes_between_members_as_percent_of_their_mean_size": 84.1}}}, {"quantity": "the monoclinic phase's static permittivity normal to the film, with its long axis (when stress-free) at about 55° to the film's normal, its twofold axis at about 55° to the film's normal and the normal within its obtuse angle", "methods_and_checks": ["DFT, for one domain at 0 K, from structures that the learned potential PET-MAD proposed. Each functional has its own relaxations. Against measurements, the static permittivity of stress-free cells in r²SCAN+rVV10 had errors of −31 to +145% (8 values) in HfO2 and its alloys and −11 to +27% (6 values) in ZrO2 and its alloys."], "members": [{"member": "Hf0.5Zr0.5O2", "r²SCAN+rVV10": 20.3, "r²SCAN": 20.6, "PBEsol": 21.0, "LDA": 19.9}, {"member": "HfO2", "r²SCAN+rVV10": 19.2, "r²SCAN": 19.5, "PBEsol": 20.0, "LDA": 19.1}, {"member": "ZrO2", "r²SCAN+rVV10": 22.2, "r²SCAN": 22.6, "PBEsol": 22.9, "LDA": 21.5}], "agreement": {"margin": 0.2, "all methods": {"on_each_member's_sign": {"agree": 3, "disagree": 0}, "on_each_pair's_order": {"agree": 3, "disagree": 0}}, "r²SCAN against r²SCAN+rVV10": {"on_each_member's_sign": {"agree": 3, "disagree": 0}, "on_each_pair's_order": {"agree": 3, "disagree": 0}, "mean_difference": 0.333, "mean_absolute_difference_as_percent_of_the_mean_size": 1.6, "mean_absolute_difference_in_changes_between_members_as_percent_of_their_mean_size": 3.3}, "PBEsol against r²SCAN+rVV10": {"on_each_member's_sign": {"agree": 3, "disagree": 0}, "on_each_pair's_order": {"agree": 3, "disagree": 0}, "mean_difference": 0.733, "mean_absolute_difference_as_percent_of_the_mean_size": 3.6, "mean_absolute_difference_in_changes_between_members_as_percent_of_their_mean_size": 3.3}, "LDA against r²SCAN+rVV10": {"on_each_member's_sign": {"agree": 3, "disagree": 0}, "on_each_pair's_order": {"agree": 3, "disagree": 0}, "mean_difference": -0.4, "mean_absolute_difference_as_percent_of_the_mean_size": 1.9, "mean_absolute_difference_in_changes_between_members_as_percent_of_their_mean_size": 20.0}}}]}